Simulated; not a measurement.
{"kind": "the pinning of a ferroelectric domain wall by a point defect", "material": "GaN", "phase": "wurtzite (P6₃mc), whose non-polar parent has flat hexagonal layers. That phase is assumed, and needn't be the stable one, nor switch in practice", "condition": "on its own relaxed lattice", "wall": "180° wall on (10-10), the zigzag inversion boundary IDB*", "defect": "Mg in place of Ga paired with O in place of N, neutral", "site": "at (0.333, 0.667, 0) and (0.333, 0.667, −0.5) of the non-polar parent's cell", "method": "Plane-wave PAW DFT at 0 K, with no applied field and no zero-point energy, in our DFT code, whose builds are named with the runs below. The main method is r²SCAN+rVV10, on whose forces the structures were relaxed. The periodic cell has 216 sites and two walls, and is 25 Å long. Its vectors are held at the clean cell's, midway through a step. The defect repeats every 9.5 Å along the wall, one to 99 Å², and every energy is for that area. One wall was put at 4 places, 2.8 Å apart. At each, the defect began on its own site, wherever the switching had carried that, and its diffusion wasn't searched. Deep in a domain the defect lies 7.3 Å or more from either wall. Each time DFT relaxed it, the learned potential PET-MAD then relaxed 11 shaken copies, and DFT tried the lowest other forms that it found, and those from the wall's other places, if any. A wall's stated distance leaves out any slide or lean of under a fifth of a step. At its lowest place, the host's moves and any empty site count from a clean cell whose wall lies only about there, which can shift them by 0.1 Å or more. A climbing elastic band joins each place to the next. It began on the clean wall's path, and on another too where PET-MAD found a lower one from other orders of the moving rows. The wall was held flat, so that all the rows of atoms in one plane reverse together, and PET-MAD proposed the band's steps. A wall that moves row by row meets lower barriers. The values in r²SCAN, PBEsol, LDA and HSE06 are single points on the main method's structures, stretched to each one's own lattice, which tend to agree better than separate relaxations would. Our DFT code's energies are on a shifted 2×2×1 k-mesh, at a cutoff of 540 eV (510 in HSE06). Its search for lower electronic states was on for each of those points, which were closed shells, without spin.", "numerical_checks": "For 55 cases in AlN, GaN and ZnO, a cell of 1.5 or 2 times the area, with longer columns, changed 54 bindings by 0.012 eV on average (7% of their mean size, and 0.15 eV at most, though some under 0.04 eV rose by half or more), and one by 0.22 eV, or 46% (GaN's N vacancy with a charge of +3, which took another form in the wider cell). But the barrier through the defect, less the clean wall's, fell in 46 of the 47 that have one, on average by about 100% of its mean size, and in nine enough to change its sign. For three defects in PbTiO₃, at 2.25 times the area, those two changes were 27% and 87%. For six at HfO₂'s Pbca wall, at twice the area, they were 7% and 104%, and for a charged vacancy the second changed sign. At another of HfO₂'s (010) walls three bindings fell by 8 to 38%, most for a charged vacancy that had held the wall partway through a step. So barriers, and such bindings, hold only for the cell that is named. Other walls of fluorites, and the niobates, hadn't been compared so. In 16 cases VASP's bindings on the same structures differed by 4% on average. Three times as many shaken copies changed none of 15 defects in AlN, HfO₂ and PbTiO₃ by over 1 meV, but shakes can miss a lower form altogether. Only fluorites can have had such starts, and the method says if they did. ", "series": ["The 180° wall on (10-10), the zigzag inversion boundary IDB*, in GaN, on its own relaxed lattice, with a defect at (0.333, 0.667, 0) and (0.333, 0.667, −0.5) of the non-polar parent's cell, in a supercell of 216 sites, changing the defect"], "lab_check": "No measured barrier or binding energy was found, nor any directly measured wall energy, so those are unchecked. The main method met five of six marks on walls' structure and gap, which were set beforehand. At GaN's (10-10) wall one domain's Ga layers lie 7.5 pm along c from the other's N layers, against a measured 8 ± 1 (7% less), and the wall expands by 4.7 pm, against 0 ± 4, which is the miss (1.7% of the planes' spacing; Labat et al., doi:10.1021/acsnano.5b03857). That plane is lower than (11-20), as is seen. The gap there is unchanged within 0.4%, where luminescence suggests a fall of 0.55% (arXiv:1607.04036). That met its mark only barely, so small changes of a gap shouldn't be trusted. In GaN with 31% Sc, the steps between facing columns are 2% larger for the metals, and 15% smaller for N, than those imaged in a film that its authors modelled at that share (arXiv:2312.08645).", "frame": "The wall lies in the xy plane, with the domain A above it and B below, and a step moves it upwards, so that B grows. From the non-polar parent, A's cations are shifted against its anions towards +x, and B's towards −x, and at a 90° wall both towards +z as well. A row is a line of atoms along x.", "meanings": "The binding energy is how far the lowest of the wall's places lies below the defect deep in the domain that it prefers. It's about zero or negative for a defect that repels the wall. The highest climb is the largest rise from any place to a later one as the wall passes, where steps beyond those calculated are taken to have the clean barrier.", "binding_energy_eV": {"r²SCAN+rVV10": -0.032, "r²SCAN": -0.033, "PBEsol": -0.03, "LDA": -0.031, "HSE06": -0.033}, "energy_deep_in_B_less_that_deep_in_A_eV": {"r²SCAN+rVV10": -0.467, "r²SCAN": -0.461, "PBEsol": -0.45, "LDA": -0.47, "HSE06": -0.472}, "clean_wall's_barrier_eV": {"r²SCAN+rVV10": 3.439, "r²SCAN": 3.418, "PBEsol": 3.305, "LDA": 3.459, "HSE06": 3.425}, "barrier_of_the_step_through_the_defect_upwards_and_downwards_eV": {"r²SCAN+rVV10": [3.238, 3.26], "r²SCAN": [3.23, 3.254], "PBEsol": [3.106, 3.135], "LDA": [3.24, 3.262], "HSE06": [3.241, 3.267]}, "highest_climb_to_pass_the_defect_upwards_and_downwards_eV": {"r²SCAN+rVV10": [3.529, 3.918], "r²SCAN": [3.512, 3.895], "PBEsol": [3.377, 3.756], "LDA": [3.528, 3.929], "HSE06": [3.526, 3.92]}, "agreement": "The methods agree on the sign of the defect's binding energy to the wall, and span 9% of the largest value. The methods agree on the sign of the barrier of the step through the defect, as the mean of its two directions, less the clean wall's, and span 18% of the largest value. The methods agree on the sign of the highest climb to pass the defect, in the harder direction, less the clean wall's barrier, and span 9% of the largest value.", "as_the_wall_passes": {"states": ["defect deep in A", "wall 3.7 Å below the pair's middle", "top of band 1", "wall 0.9 Å below the pair's middle", "top of band 2", "wall 1.8 Å above the pair's middle", "top of band 3", "wall 4.6 Å above the pair's middle", "defect deep in B"], "energies_eV": {"r²SCAN+rVV10": [0.0, -0.078, 3.45, -0.258, 2.981, -0.279, 2.95, -0.435, -0.467], "r²SCAN": [0.0, -0.078, 3.434, -0.248, 2.982, -0.271, 2.937, -0.428, -0.461], "PBEsol": [0.0, -0.072, 3.306, -0.241, 2.866, -0.269, 2.836, -0.42, -0.45], "LDA": [0.0, -0.074, 3.454, -0.261, 2.979, -0.283, 2.969, -0.439, -0.47], "HSE06": [0.0, -0.078, 3.448, -0.251, 2.989, -0.278, 2.935, -0.44, -0.472]}}, "in_r²SCAN+rVV10": {"clean_wall_energy_mJ_per_m2": 343, "single_domain": {"lattice_Å": {"a": 3.177, "c": 5.174}, "change_of_polarisation_as_the_wall_passes_by_Berry_phases_µC_per_cm2": 268.4}, "deep_in_A": {"Mg in place of Ga": {"distances_to_the_nearest_counter_ions_Å": [2.02, 2.02, 2.03, 2.04, 3.24], "Bader_charge": 1.7}, "O in place of N": {"distances_to_the_nearest_counter_ions_Å": [2.04, 2.04, 2.04, 2.04, 3.24], "Bader_charge": -1.35}, "from_the_first_part_to_the_second_Å": [-3.24, 0.0, 0.0], "furthest_move_of_a_host_atom": "N, by 0.10 Å"}, "deep_in_B": {"Mg in place of Ga": {"distances_to_the_nearest_counter_ions_Å": [2.01, 2.01, 2.01, 2.06, 3.19], "Bader_charge": 1.7}, "O in place of N": {"distances_to_the_nearest_counter_ions_Å": [1.98, 1.98, 1.99, 2.06, 3.16], "Bader_charge": -1.42}, "from_the_first_part_to_the_second_Å": [-2.06, 0.0, 0.0], "furthest_move_of_a_host_atom": "N, by 0.08 Å"}, "at_the_lowest_of_the_wall's_places": {"Mg in place of Ga": {"distances_to_the_nearest_counter_ions_Å": [2.01, 2.01, 2.01, 2.06, 3.19], "Bader_charge": 1.7}, "O in place of N": {"distances_to_the_nearest_counter_ions_Å": [1.98, 1.98, 1.99, 2.06, 3.16], "Bader_charge": -1.42}, "from_the_first_part_to_the_second_Å": [-2.06, 0.0, 0.0], "furthest_move_of_a_host_atom": "N, by 0.08 Å"}}, "from_the_last_filled_level_to_the_first_empty_one_on_the_k-mesh_deep_in_A_deep_in_B_and_at_the_lowest_place_eV": {"r²SCAN+rVV10": [3.24, 3.24, 3.24], "HSE06": [4.07, 4.08, 4.07], "with_the_walls_and_no_defect": {"r²SCAN+rVV10": 3.28, "HSE06": 4.11}}, "structure_in_r²SCAN+rVV10": {"about": "The atoms within 3.9 Å of the first-named part of the defect at the lowest of the wall's places, in Å from it.", "atoms": ["Mg 0.000 0.000 0.000", "N 0.626 -1.649 0.960", "N 0.626 1.649 0.960", "N 0.626 0.000 -1.914", "O -2.058 0.000 -0.001", "Ga 2.540 -1.596 0.916", "Ga 2.540 1.596 0.916", "Ga 2.544 0.000 -1.846", "Ga 0.002 -3.172 0.012", "Ga 0.002 3.172 0.012", "Ga 0.000 1.581 -2.763", "Ga 0.000 -1.581 -2.764", "Ga 0.001 -1.598 2.762", "Ga 0.001 1.598 2.762", "N 3.192 0.000 0.000", "Ga -2.641 -1.643 0.941", "Ga -2.641 1.643 0.941", "Ga -2.636 0.000 -1.902", "N 0.604 0.000 3.654", "N -1.956 -1.580 2.738", "N -1.956 1.580 2.738", "N 0.618 -3.178 -1.838", "N 0.618 3.178 -1.838", "N -1.966 -3.167 -0.008", "N -1.966 3.167 -0.008", "N -1.965 1.588 -2.742", "N -1.965 -1.587 -2.742"]}, "run_times": ["r²SCAN+rVV10 relaxation of the unit cell in our DFT code, with starts or steps proposed by the learned potential PET-MAD, and its Berry phases (4 atoms): 25 s on 8 vCPUs (AMD EPYC).", "r²SCAN+rVV10 relaxations and elastic bands of a clean wall in our DFT code, with starts or steps proposed by the learned potential PET-MAD (36 atoms): 317 s on 8 vCPUs (AMD EPYC).", "r²SCAN+rVV10 single points in our DFT code, with a search for lower electronic states (36 atoms): 57 s on 8 vCPUs (AMD EPYC).", "r²SCAN+rVV10 relaxations and elastic bands of the clean wall in the defect's cell, in our DFT code, with starts or steps proposed by the learned potential PET-MAD (216 atoms): 1,372 s on 32 vCPUs (AMD EPYC).", "r²SCAN+rVV10 relaxations of the defect with the wall at one place, in our DFT code, with starts or steps proposed by the learned potential PET-MAD, 6 runs (216 atoms): 233 to 408 s each on 16 vCPUs (AMD EPYC 9755, Intel Xeon 6975P-C, Intel Xeon Platinum 8488C).", "r²SCAN+rVV10 relaxations in our DFT code, where the defect's forms at the wall's places differed, from each other's: 5 s on 16 vCPUs (AMD EPYC).", "r²SCAN+rVV10 elastic bands of one step of the wall, in our DFT code, with starts or steps proposed by the learned potential PET-MAD, 3 runs (216 atoms): 1,192 to 3,859 s each on 16 vCPUs (AMD EPYC, Intel Xeon).", "r²SCAN+rVV10 single points in our DFT code, with a search for lower electronic states, 2 runs (216 atoms): 288 to 836 s each on 16 vCPUs (AMD EPYC, Intel Xeon).", "r²SCAN relaxation of the unit cell in our DFT code, with starts or steps proposed by the learned potential PET-MAD, and its Berry phases (4 atoms): 25 s on 8 vCPUs (AMD EPYC).", "r²SCAN single points in our DFT code, with a search for lower electronic states, 2 runs (216 atoms): 179 to 460 s each on 16 vCPUs (AMD EPYC).", "PBEsol relaxation of the unit cell in our DFT code, with starts or steps proposed by the learned potential PET-MAD, and its Berry phases (4 atoms): 22 s on 8 vCPUs (AMD EPYC).", "PBEsol single points in our DFT code, with a search for lower electronic states, 2 runs (216 atoms): 154 to 936 s each on 16 vCPUs (AMD EPYC, Intel Xeon).", "LDA relaxation of the unit cell in our DFT code, with starts or steps proposed by the learned potential PET-MAD, and its Berry phases (4 atoms): 28 s on 8 vCPUs (AMD EPYC).", "LDA single points in our DFT code, with a search for lower electronic states, 2 runs (216 atoms): 149 to 373 s each on 16 vCPUs (AMD EPYC).", "HSE06 relaxation of the unit cell in our DFT code, with starts or steps proposed by the learned potential PET-MAD (4 atoms): 28 s on 8 vCPUs (AMD EPYC).", "HSE06 single points in our DFT code, with a search for lower electronic states (216 atoms): 109 s on one H200.", "HSE06 single points in our DFT code, with a search for lower electronic states (216 atoms): 27,798 s on 32 vCPUs (Intel Xeon)."]}